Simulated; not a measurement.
{"formula": "SrNi3Si2", "space_group": "P6_3/mmc", "property": "plasma frequency and Fermi velocity", "method": {"name": "r²SCAN", "program": "The DFT code and BoltzTraP2 26.3.1", "known_error": "In our tests on 28 metals, its plasma frequencies missed the measured ones by 13% in the median and were mostly too high, most of all in the magnets Fe and FeSn, at 1.7 and 2.6 times the measured."}, "notes": ["BoltzTraP2 interpolated the bands from 3970 irreducible k-points. The sums over the Fermi surface are at 300 K, without spin–orbit coupling. The plasma frequency is Drude's, unscreened. All electrons are taken to have one mean free path λ, which isn't calculated. Correlations that make electrons heavier are left out."], "values": {"plasma_frequency_eV": 5.21, "rms_fermi_velocity_1e5_m_per_s": 5.87, "resistivity_times_mean_free_path_1e-16_ohm_m2": 11.7, "lowest_plasma_frequency_eV": 0.74, "highest_plasma_frequency_eV": 6.36, "resistivity_times_mean_free_path_along_best_axis_1e-16_ohm_m2": 7.89, "resistivity_times_mean_free_path_along_worst_axis_1e-16_ohm_m2": 315}, "structure": {"cell": {"a": 3.929, "c": 14.15}, "sites": [["Sr", "2b", 0, 0, 0.25], ["Ni", "2a", 0, 0, 0], ["Ni", "4f", "1/3", "2/3", 0.0776], ["Si", "4f", "1/3", "2/3", 0.5855]], "relaxed_in": "r²SCAN", "starting_structure": "a calculated one from the Open Quantum Materials Database"}, "ground_state": {"method": "r²SCAN", "program": "dft", "energy_above_hull_meV_per_atom": 27, "magnetic_order": "none"}, "notes_on_the_results": {"notes": ["The plasma frequency is 6.36 eV in the ab plane and 0.74 along c, with a root mean square of 5.21. On their own k-mesh, these sums have 0.47 states per eV and atom at the Fermi level.", "The resistivity times λ is 7.89 × 10⁻¹⁶ Ω m² in the ab plane and 315 along c, with a harmonic mean of 11.7."]}, "run_times": {"this_property": ["r²SCAN single point with band energies (12 atoms, 300 k-points, bands at 57 k-points): 22 s on 4 vCPUs (AMD EPYC).", "r²SCAN single point with band energies, 14 runs (12 atoms, 300 k-points): from 9 s (bands at 99 k-points) to 28 s (bands at 993 k-points) on 16 vCPUs (AMD EPYC), summing to 4.5 min.", "BoltzTraP2, band interpolation and Boltzmann transport, 5 runs (12 atoms, 8 bands): from 7 s (57 irreducible k-points) to 23 s (1,400 irreducible k-points) on 4 vCPUs (AMD EPYC), summing to 55 s.", "BoltzTraP2, band interpolation and Boltzmann transport (12 atoms, 8 bands, 3,970 irreducible k-points): 98 s on 32 vCPUs (Intel Xeon).", "Together these used 2.2 vCPU-hours."]}}